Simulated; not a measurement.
{"formula": "Ca2PdIn6", "space_group": "P-3m1", "property": "orbital make-up of the electronic states", "method": {"name": "r²SCAN, with Löwdin's projections of the states", "program": "our DFT code", "known_error": "In our tests on 61 crystals, our DFT code and VASP agreed within 0.05 eV on a centre and 1 point on a share nine times in ten, but another choice of orbitals often changes a share by 10 to 60% of itself, and typically moves a centre by 0.1 eV, or by 0.3 for an early metal's d and 0.7 for a metal's p."}, "notes": ["Our DFT code projects the states on free atoms' orbitals, made orthogonal by Löwdin's method, and our own script averages over energy, so counts and shares are approximate.", "A shell's centre is the mean energy of the middle 80% of its filled states, over all its element's atoms, and its marks are the means around their 10% and 90% points. Its count includes its share of the bonds, so a formally empty shell has one too.", "Energies are from the Fermi level, and states are counted down to −12 eV, or −17 for In 5s and In 5p. A shell may have gaps between its marks, so its centre is a mean and needn't be a level. Weight in a distant band can pull a mark far out, and the centre too.", "Densities of states are of both spins, and are converged to about 5%, except beside narrow peaks and in dips. Those at the Fermi level are averaged over about 0.1 eV, so beside a steep edge they take in its tail.", "The rest of the states lies in shells that aren't named, such as most elements' outer s, or in no orbital, as between the atoms. Most metals' empty p shells aren't projected on, so their neighbours' counts and shares take in part of that weight.", "The empty d shell of Ca is projected on for the shares, and not for the counts.", "The d shell of Ca is wide enough to take in part of the neighbours' states, so its weight at the Fermi level can be too high.", "These states are calculated without spin–orbit coupling, which would split In 5p."], "structure": {"cell": {"a": 6.372, "c": 6.361}, "sites": [["Ca", "2d", "1/3", "2/3", 0.1428], ["Pd", "1a", 0, 0, 0], ["In", "6i", 0.1723, 0.8277, 0.6887]], "relaxed_in": "r²SCAN", "starting_structure": "a calculated one from the Alexandria database"}, "values": {"filled_shells": {"Pd 4d": {"electrons_per_atom": 9.4, "centre_eV": -3.18, "lower_mark_eV": -4.3, "upper_mark_eV": -2.0}, "In 5s": {"electrons_per_atom": 1.2, "centre_eV": -5.41, "lower_mark_eV": -8.5, "upper_mark_eV": -1.5}, "In 5p": {"electrons_per_atom": 2.2, "centre_eV": -2.84, "lower_mark_eV": -7.0, "upper_mark_eV": -0.5}}, "states_at_the_fermi_level_per_eV_per_atom": 0.44, "mean_states_per_eV_per_atom_in_ranges_from_the_fermi_level": {"−1.5 to 0 eV": 0.47, "−0.3 to 0 eV": 0.47, "0 to 0.3 eV": 0.45, "0 to 1.5 eV": 0.38}, "shares_at_the_fermi_level_percent": {"In 5p": 56, "Ca 3d": 21, "In 5s": 13, "Pd 4d": 6, "the rest": 4}, "states_at_the_fermi_level_per_eV_per_atom_of_its_element": {"Ca 3d": 0.41, "Pd 4d": 0.24, "In 5s": 0.082, "In 5p": 0.36}}, "ground_state": {"method": "r²SCAN", "program": "our DFT code", "energy_above_hull_meV_per_atom": 86, "magnetic_order": "none"}, "notes_on_the_results": {"notes": ["Within 1.5 eV of the Fermi level the density of states, per eV and atom and averaged over about 0.1 eV, is highest (0.50) at −1.15 eV. Within 1.5 eV of the Fermi level it is lowest (0.30) at +1.15 eV."]}, "run_times": {"this_property": ["Our DFT code, r²SCAN single point with density of states, 2 runs (9 atoms, 294 k-points, 1,584-point k-mesh for the density of states): 21 to 23 s each on 16 vCPUs (AMD EPYC).", "Of these, the runs added for the analysis of the shells (methods run: r²SCAN) used 6.1 vCPU-minutes.", "Of these, the runs added for the analysis of the Fermi level (methods run: r²SCAN) used 5.6 vCPU-minutes.", "A calculation may also rest on runs that weren't added for it."]}}